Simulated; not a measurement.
{"formula": "LaRu2As2", "space_group": "I4/mmm", "property": "surface energy and work function", "of": {"face": "(1 0 3)", "termination": "Ru, with As at 0.45 Å beneath it as cut"}, "method": {"name": "r²SCAN on a slab", "program": "dft", "known_error": "In our r²SCAN tests, work functions were 0.2 eV too low on average and up to 0.7 (37 faces of 16 crystals), and five elements' mean surface energies within 21% of measurement; compounds' are untested."}, "notes": ["The surface stress is rough: in our test on one face of a metal, it went from 0.8 to 1.9 N/m with the mesh and the thickness.", "The cut breaks 17.3 La–Ru (3.44 Å), 11.5 La–As (3.32 Å), 5.8 Ru–As (2.42 Å) and 5.8 Ru–Ru (2.95 Å) bonds per nm², for the two new faces together.", "The slab is bare and stoichiometric. A learned potential (PET-OMat) chose its cut and starting positions, from which r²SCAN relaxed it. A reconstruction may have been missed, and no other thickness was tried."], "structure": {"cell": {"a": 4.175, "c": 10.941}, "sites": [["La", "2a", 0, 0, 0], ["Ru", "4d", 0, 0.5, 0.25], ["As", "4e", 0, 0, 0.362]], "relaxed_in": "r²SCAN", "starting_structure": "a calculated one from the Materials Project", "slab": {"atoms": 30, "thickness_A": 16.5, "surface_cell": {"a": 4.18, "b": 8.57, "gamma": 104.1}}}, "values": {"surface_energy_J_per_m2": 1.09, "work_function_eV": 3.95, "tensile_surface_stress_averaged_over_directions_N_per_m": 0.1, "outer_atoms_move_out_from_slab_middle_A": {"Ru": -0.48}}, "ground_state": {"method": "r²SCAN", "program": "dft", "energy_above_hull_meV_per_atom": 8, "magnetic_order": "none"}, "run_times": {"this_property": ["The learned potential PET-OMat, first guess at the structure, which DFT may not use (5 atoms): 8 s on 4 vCPUs (AMD EPYC).", "The learned potential PET-OMat, screening and relaxations of candidate slabs, 3 runs (at most 112 atoms): from 46 s (1 face) to 2.6 min (12 faces) on 16 vCPUs (AMD EPYC), summing to 4.2 min.", "r²SCAN relaxation in a fixed cell, 5 runs (cell with vacuum): from 17 s (15 atoms, 81 k-points, 5 steps) to 83 s (30 atoms, 45 k-points, 8 steps) on 16 vCPUs (AMD EPYC), summing to 4.8 min.", "r²SCAN single point, 4 runs: from 41 s (5 atoms, 2,028 k-points) to 71 s (5 atoms, 2,184 k-points) on 4 vCPUs (AMD EPYC), summing to 3.6 min.", "r²SCAN single point, 6 runs: from 18 s (10 atoms, 1,105 k-points) to 81 s (40 atoms, 65 k-points, cell with vacuum) on 16 vCPUs (AMD EPYC), summing to 4.5 min.", "Together these used 3.8 vCPU-hours.", "These runs were for 5 cuts of its faces together."]}}